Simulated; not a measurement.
{"material": "amorphous Si₅₉C₃₀H₁₁ at 2.535 g/cm³", "nominal_atomic_percent": {"C": 30.0, "H": 11.0, "Si": 59.0}, "how_its_cells_were_made": "Learned potentials (NEPs) cooled 6 melts of about 109 atoms (starting temperature 3100 to 3700 K) at 7.1 to 120 K/ps, at the stated density. Of several coolings of each, the amorphous one of lowest energy was annealed by the learned potential PET-MAD. The amorphous ones were 3 from NEP89 and 3 from the NEP fitted to PBEsol. VASP, in r²SCAN+rVV10 without spin, then relaxed each glass's atoms at 0 K. Springs hindered gas molecules from forming while it was hot. The density is an input. So fast a quench leaves far more dangling bonds than a real film has, and the composition may really crystallise or unmix.", "cell": "Number 5 of 6. One cell's values scatter about the glass's.", "atoms_in_the_cell": {"C": 33, "H": 12, "Si": 65}, "structure": {"method": "A learned potential's quench, last relaxed in r²SCAN+rVV10 by our DFT code.", "cubic_cell_side_angstrom": 11.353, "positions_angstrom": {"C": [[3.09, 8.03, 10.66], [9.88, 1.56, 1.9], [6.44, 1.56, 9.06], [1.06, 2.92, 3.36], [5.67, 8.0, 9.1], [10.6, 4.53, 2.18], [7.94, 3.91, 0.79], [7.31, 10.44, 7.29], [11.0, 7.32, 1.57], [10.32, 5.03, 10.59], [1.92, 5.64, 8.96], [2.55, 6.14, 7.72], [4.96, 8.9, 8.05], [8.83, 1.65, 7.65], [8.18, 6.55, 2.49], [3.86, 6.29, 7.43], [1.83, 5.4, 0.64], [7.42, 0.54, 3.69], [4.48, 5.57, 10.44], [5.69, 7.94, 0.97], [10.29, 1.32, 4.98], [0.03, 3.3, 7.3], [6.63, 4.95, 8.28], [0.82, 2.68, 0.21], [8.31, 3.47, 3.68], [4.81, 10.55, 10.53], [7.59, 4.41, 9.12], [8.43, 9.25, 1.56], [7.11, 0.72, 0.71], [9.36, 2.1, 10.29], [0.47, 2.7, 8.63], [8.2, 6.92, 10.77], [6.15, 1.49, 4.0]], "H": [[8.16, 10.3, 6.6], [4.1, 8.34, 7.67], [11.19, 4.82, 5.01], [6.24, 1.29, 1.09], [0.84, 5.76, 8.92], [7.57, 11.23, 4.55], [1.8, 6.4, 6.95], [10.11, 0.29, 5.32], [0.87, 3.37, 6.6], [11.07, 4.35, 7.44], [1.51, 3.0, 8.82], [2.1, 4.56, 9.03]], "Si": [[0.89, 8.94, 4.25], [1.16, 0.86, 11.11], [10.05, 6.8, 9.95], [8.38, 5.02, 10.71], [1.12, 10.88, 3.03], [2.74, 6.22, 10.54], [3.39, 5.13, 4.19], [6.62, 4.27, 6.51], [6.09, 4.0, 1.18], [9.71, 0.62, 9.04], [3.92, 10.83, 5.59], [5.03, 6.14, 0.86], [8.68, 4.14, 5.41], [9.49, 7.96, 2.55], [2.07, 9.23, 9.63], [8.77, 4.69, 2.32], [3.79, 7.05, 5.66], [5.95, 2.06, 5.85], [0.7, 0.73, 8.78], [10.9, 0.04, 1.3], [6.48, 0.14, 10.35], [8.56, 2.02, 0.6], [11.25, 2.82, 1.86], [3.43, 10.7, 2.35], [3.99, 10.33, 8.86], [5.2, 6.16, 8.8], [2.97, 6.13, 2.04], [5.67, 5.06, 4.56], [8.1, 10.18, 9.16], [3.13, 0.97, 8.15], [7.25, 6.71, 4.13], [2.63, 1.4, 5.9], [4.04, 3.22, 6.58], [4.79, 2.45, 8.82], [7.54, 7.64, 1.02], [7.23, 10.72, 2.1], [1.05, 7.14, 2.85], [11.26, 5.58, 0.83], [4.89, 8.61, 10.74], [0.41, 4.75, 3.64], [8.06, 2.62, 9.04], [5.64, 8.3, 4.63], [10.09, 9.25, 7.1], [2.42, 9.04, 5.92], [9.06, 6.41, 5.62], [9.54, 9.93, 0.17], [7.54, 7.91, 9.29], [10.92, 3.23, 10.21], [0.93, 9.74, 7.69], [9.03, 1.68, 3.57], [4.46, 3.71, 10.77], [0.73, 1.42, 4.42], [5.31, 9.22, 2.42], [9.92, 2.47, 6.43], [2.9, 3.03, 2.99], [6.45, 3.26, 3.39], [7.15, 0.91, 7.39], [2.4, 3.6, 0.59], [11.24, 8.39, 11.35], [5.8, 9.69, 6.57], [2.11, 9.0, 0.62], [10.08, 8.41, 4.83], [4.31, 1.03, 3.74], [3.22, 11.12, 0.12], [9.16, 7.25, 7.79]]}}, "density": {"method": "It's an input.", "g_per_cm3": 2.53}, "pressure": {"method": "The static pressure at that density, in r²SCAN+rVV10 by our DFT code.", "known_error": "It was within 1.5 GPa of VASP's in 19 films. It depends on the quench, and isn't a prediction of a deposited film's stress.", "gpa": -0.3}, "thermal_conductivity": {"method": "Calculated by the harmonic theory of Allen and Feldman, in r²SCAN+rVV10 without spin, by our plane-wave PAW DFT code. That relaxed the cell's atoms again at its volume, to 0.003 eV/Å, and found its force constants by perturbation theory, at 500 eV and the k-point (¼, ¼, ¼). They were interpolated to 4×4×4 wavevectors. The long-ranged forces of the Born charges are left out in this cell, where the filled and empty levels at that k-point, which may be a defect's, lie within 0.5 eV, and the levels there are smeared by 0.05 eV. A mode's diffusivity sums its couplings to the others by the heat flux, and we gave that sum's delta function a Gaussian's standard deviation of 1.4 meV, which is four spacings of the lower half of the modes. The modes have Bose–Einstein statistics, and the structure is frozen at every temperature. Anharmonicity, the long free paths of sound waves, any electrons' heat and a film's interfaces are left out.", "known_error": "It failed its check, and can read far too low. For 17 films of silicon nitride, silicon and carbon at room temperature, it gave a median 0.7 of the measured value, and 0.4 to 1.0 for eight in ten. It told them apart no better than one constant does. Hydrogenated silicon came out at a third of the measured value, and a bulk diamond-like carbon at under a tenth. Three carbon films read 0.8 to 1.5 at room temperature, and 0.4 to 0.9 at 100 K.", "cautions": ["Some of these results are doubtful; see the notes after them."], "at_300_k_w_per_m_k": 0.797, "along_x_y_and_z_at_300_k_w_per_m_k": [0.82, 0.761, 0.81], "by_temperature_w_per_m_k": {"100 K": 0.393, "150 K": 0.567, "200 K": 0.679, "250 K": 0.75, "300 K": 0.797, "400 K": 0.852, "500 K": 0.881, "600 K": 0.897}, "notes_on_the_results": {"cautions": ["In this cell, halving or doubling the Gaussian changes the value at 100 K by 12%."]}}, "run_times": ["r²SCAN+rVV10 relaxation, perturbation theory and Allen–Feldman sums in our DFT code (110 atoms): 686 s on 16 vCPUs (AMD EPYC)."]}